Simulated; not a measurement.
{"formula": "BaAl(BO3)F2", "space_group": "P6_3/m", "property": "Seebeck coefficient against doping and temperature", "of": {"carriers": "electrons"}, "method": {"name": "Boltzmann equation at a constant relaxation time, on r²SCAN's bands with spin–orbit coupling", "program": "The DFT code and BoltzTraP2 26.3.1", "known_error": "In our only tests with gaps over 1 eV in r²SCAN, on three oxides and TiCoSb, whose gaps reach 2.2 eV, it fell short of all 14 measured coefficients, typically by a third. Our checks add no k-points between the lines that a note describes, so a value can occasionally be off by several times what they show, above all where many bands cross near an edge, as in a supercell."}, "notes": ["Each mass is that of one parabolic band with as many electrons and the same conductivity or Seebeck coefficient.", "The values without an axis are for grains of all orientations side by side.", "While one sign of carrier conducts, the coefficient depends on how the relaxation time changes with energy, and not on its length. The second set of values has scattering in proportion to the density of states, which in doped crystals missed measurements by more, nearly always falling short, and sometimes had the wrong sign.", "Doping only moves the Fermi level in the static crystal's bands, which is crude at 10²¹ per cm³. Phonon drag and polarons are left out, and whether the crystal can be so doped or so heated isn't calculated.", "The remaining notes are on the crystal's structure and ground state.", "The gap in r²SCAN is typically 20 to 30% too narrow, by our tests."], "structure": {"cell": {"a": 4.887, "c": 9.372}, "sites": [["Ba", "2b", 0, 0, 0], ["Al", "2c", "1/3", "2/3", 0.25], ["B", "2d", "2/3", "1/3", 0.25], ["O", "6h", 0.3829, 0.0555, 0.25], ["F", "4f", "1/3", "2/3", 0.0538]], "relaxed_in": "r²SCAN", "starting_structure": "a calculated one from the Materials Project"}, "values": {"net_doping_per_cm3": [1e+18, 1e+19, 1e+20, 1e+21], "seebeck_coefficient_microvolt_per_K": {"300 K": [-394, -203, -62, -49], "600 K": [-487, -292, -128, -86], "900 K": [-564, -369, -198, -115]}, "seebeck_coefficient_with_scattering_by_density_of_states_microvolt_per_K": {"300 K": [-350, -164, -37, 13], "600 K": [-434, -240, -70, 43], "900 K": [-486, -289, -106, 32]}, "seebeck_coefficient_by_axis_microvolt_per_K": {"a": {"300 K": [-394, -204, -62, -50], "600 K": [-486, -292, -128, -85], "900 K": [-563, -368, -197, -112]}, "c": {"300 K": [-393, -203, -63, -46], "600 K": [-487, -293, -129, null], "900 K": [-566, -370, -200, -122]}}, "conductivity_over_relaxation_time_1e18_per_ohm_m_s": {"300 K": [0.061, 0.6, 5.7, 37], "600 K": [0.058, 0.58, 5.5, 35], "900 K": [0.052, 0.52, 4.8, 31]}, "conductivity_over_relaxation_time_by_axis_1e18_per_ohm_m_s": {"a": {"300 K": [0.061, 0.61, 5.7, 37], "600 K": [0.059, 0.58, 5.5, 35], "900 K": [0.052, 0.52, 4.8, 31]}, "c": {"300 K": [0.06, 0.6, 5.8, 36], "600 K": [0.058, 0.58, 5.5, 34], "900 K": [0.053, 0.52, 4.8, 31]}}, "fermi_level_above_the_conduction_band_bottom_eV": {"300 K": [-0.05, 0.02, 0.16, 0.44], "600 K": [-0.16, -0.04, 0.14, 0.42], "900 K": [-0.3, -0.12, 0.1, 0.38]}, "conductivity_mass_in_electron_masses": {"300 K": [0.47, 0.47, 0.49, 0.76], "600 K": [0.48, 0.48, 0.51, 0.81], "900 K": [0.54, 0.54, 0.59, 0.91]}, "seebeck_mass_in_electron_masses": {"300 K": [0.46, 0.46, 0.46, 1.6], "600 K": [0.47, 0.48, 0.53, 1.5], "900 K": [0.58, 0.58, 0.68, 1.4]}, "highest_power_factor_over_relaxation_time_1e10_W_per_m_K2_s": {"300 K": 8.7, "600 K": 26, "900 K": 41}, "doping_at_that_power_factor_per_cm3": {"300 K": 1e+21, "600 K": 1e+21, "900 K": 1e+21}, "seebeck_coefficient_at_that_power_factor_microvolt_per_K": {"300 K": -49, "600 K": -86, "900 K": -115}, "with_a_coefficient_of_at_least_100_microvolt_per_K": {"highest_power_factor_over_relaxation_time_1e10_W_per_m_K2_s": {"300 K": 2.8, "600 K": 13}, "doping_at_that_power_factor_per_cm3": {"300 K": 3e+19, "600 K": 3e+20}, "seebeck_coefficient_at_that_power_factor_microvolt_per_K": {"300 K": -134, "600 K": -100}}, "gap_of_these_bands_eV": 7.2}, "ground_state": {"method": "r²SCAN", "program": "dft", "energy_above_hull_meV_per_atom": 0, "magnetic_order": "none"}, "notes_on_the_results": {"notes": ["The bands have a gap of 7.20 eV, against a gap of 7.21 eV without spin–orbit coupling.", "Within 0.3 eV of their bottom, the conduction bands have minima at Γ (one valley).", "The sums count the calculated bands' states within 1.2 eV of the band edges, with BoltzTraP2's limit on the Fermi function's argument (fd._FD_XMAX) set to 60. For the second set, our script finds the mean squared velocity at each energy in bins of 0.005 meV, on up to eight randomly shifted k-meshes.", "BoltzTraP2 interpolated the bands from 297 k-points that symmetry leaves distinct, and misses further points near the edges by about 1 meV. The crystal's lattice planes lie up to 9.4 Å apart, so each k-point near a band edge was put on a line of 16 across the zone, at right angles to those planes. As a check, the sums were repeated with lines of half as many, and with a Fourier series that is smoother from one line to the next, each time with other random shifts. That changes the given tables of Seebeck coefficients and conductivities by 4% or less, with a coefficient's size taken as at least 86 μV/K and at most 500. Any that it changes by over 5%, or doesn't give, is null, as is an axis's coefficient wherever its conductivity is. So is any mass or power factor that rests on one, or itself changes by over 10%, or whose best doping isn't settled.", "The highest power factor is sought among the dopings of 10¹⁷ to 10²¹ per cm³ that give the coefficient the carriers' own sign, and leave the Fermi level within 0.5 eV of the gap. At 300, 600 and 900 K it is still rising at one of those limits. At 300 and 600 K its coefficient is under 100 μV/K in size, so the carriers' own conduction of heat would leave a poor thermoelectric."]}, "run_times": {"this_property": ["r²SCAN+SOC single point with band energies, 3 runs (16 atoms, 75 k-points): from 6 s (bands at 3 k-points) to 41 s (bands at 92 k-points) on 16 vCPUs (AMD EPYC), summing to 62 s.", "r²SCAN+SOC single point with band energies (16 atoms, 75 k-points, bands at 208 k-points): 50 s on 16 vCPUs (Intel Xeon).", "BoltzTraP2, band interpolation and Boltzmann transport, 3 runs (16 atoms, 14 bands): from 40 s (173 irreducible k-points) to 49 s (297 irreducible k-points) on 4 vCPUs (Intel Xeon), summing to 2.2 min.", "BoltzTraP2, band interpolation and search for valleys (16 atoms, 14 bands, 95 irreducible k-points): 3 s on 4 vCPUs (AMD EPYC).", "Together these used 39 vCPU-minutes."]}}